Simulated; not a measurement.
{"formula": "Sr6PN2Cl3", "space_group": "C2/m", "property": "electric field gradients and quadrupole couplings", "method": {"name": "r²SCAN+rVV10", "program": "dft", "known_error": "In our tests on 74 crystals, 83 quadrupole couplings of various elements lay typically 10% from the measured ones, and within 25% four times in five, though small ones can be far off."}, "notes": ["The gradients are for atoms at rest. Vzz is the tensor's principal value of largest size. A coupling is the size of eQVzz/h, for the isotope's tabulated quadrupole moment Q (Stone, IAEA, INDC(NDS)-0833, 2021). A site's number counts its element's sites in the structure's order.", "The remaining notes are on the crystal's structure and ground state.", "The gap in r²SCAN+rVV10 is typically 20 to 30% too narrow, by our tests."], "caution": "Some of these results are doubtful; see the notes after them.", "values": {"sites": {"Sr1": {"Vzz_1e21_V_per_m2": 3.44, "asymmetry": 0.37, "isotope": "87Sr", "quadrupole_coupling_size_MHz": 25.4, "highest_NQR_line_MHz": 4.18}, "Sr2": {"Vzz_1e21_V_per_m2": 3.9, "asymmetry": 0.32, "isotope": "87Sr", "quadrupole_coupling_size_MHz": 28.8, "highest_NQR_line_MHz": 4.75}, "P": {"Vzz_1e21_V_per_m2": 1.65, "asymmetry": 0.0}, "N": {"Vzz_1e21_V_per_m2": 1.16, "asymmetry": 0.01, "isotope": "14N", "quadrupole_coupling_size_MHz": 0.574, "highest_NQR_line_MHz": 0.431}, "Cl1": {"Vzz_1e21_V_per_m2": -1.81, "asymmetry": 0.39, "Vzz_axis": "at 65° to its shortest bond (to Sr)", "isotope": "35Cl", "quadrupole_coupling_size_MHz": 3.57, "highest_NQR_line_MHz": 1.83}, "Cl2": {"Vzz_1e21_V_per_m2": -0.77, "asymmetry": 0.95, "Vzz_axis": "along b", "isotope": "35Cl", "quadrupole_coupling_size_MHz": 1.52, "highest_NQR_line_MHz": 0.866}}}, "structure": {"cell": {"a": 7.006, "b": 12.133, "c": 7.427, "beta": 108.49}, "sites": [["Sr", "4i", 0.2971, 0, 0.8004], ["Sr", "8j", 0.2491, 0.1822, 0.1989], ["P", "2a", 0, 0, 0], ["N", "4g", 0, 0.3331, 0], ["Cl", "2d", 0, 0.5, 0.5], ["Cl", "4h", 0, 0.1633, 0.5]], "relaxed_in": "r²SCAN+rVV10", "starting_structure": "a calculated one from the Alexandria database"}, "ground_state": {"method": "r²SCAN+rVV10", "program": "dft", "energy_above_hull_meV_per_atom": 36, "magnetic_order": "none"}, "notes_on_the_results": {"notes": ["By Löwdin's projections, Cl1's p orbital along the axis of Vzz holds 1.83 electrons, and the two across it 1.81 each on average; Cl2's p orbital along the axis of Vzz holds 1.83 electrons, and the two across it 1.81 each on average. These counts move charge from anions to cations, so they compare only between sites with like neighbours, and to about 0.03 electron. In our tests an imbalance of under 0.2 electron followed the gradient poorly.", "Where the asymmetry is near 1, Vzz's sign and axis say little."]}, "run_times": {"this_property": ["r²SCAN+rVV10 single point with electric field gradients (12 atoms, 135 k-points): 13 s on 16 vCPUs (Intel Xeon).", "r²SCAN+rVV10 single point (12 atoms, 135 k-points): 6 s on 16 vCPUs (AMD EPYC).", "Together these used 5.1 vCPU-minutes."]}}